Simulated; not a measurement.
{"formula": "Ga4BiAs3", "space_group": "P-43m", "property": "electric field gradients and quadrupole couplings", "method": {"name": "r²SCAN+rVV10", "program": "dft", "known_error": "In our tests on 74 crystals, 83 quadrupole couplings of various elements lay typically 10% from the measured ones, and within 25% four times in five, though small ones can be far off."}, "notes": ["The gradients are for atoms at rest. Vzz is the tensor's principal value of largest size. A coupling is the size of eQVzz/h, for the isotope's tabulated quadrupole moment Q (Stone, IAEA, INDC(NDS)-0833, 2021).", "Spin–orbit coupling is left out, which can move the gradients at and beside Bi. In our tests it moved some heavy elements' by next to nothing, and Bi's in Bi₂Se₃ by over half."], "caution": "Some of these results are doubtful; see the notes after them.", "values": {"sites": {"Ga": {"Vzz_1e21_V_per_m2": -0.38, "asymmetry": 0.0, "isotope": "69Ga", "quadrupole_coupling_size_MHz": 1.57, "highest_NQR_line_MHz": 0.787}, "Bi": {"Vzz_1e21_V_per_m2": 0.0}, "As": {"Vzz_1e21_V_per_m2": 3.3, "asymmetry": 0.0, "Vzz_axis": "along ⟨100⟩", "isotope": "75As", "quadrupole_coupling_size_MHz": 24.8, "highest_NQR_line_MHz": 12.4}}}, "structure": {"cell": {"a": 5.815}, "sites": [["Ga", "4e", 0.2615, 0.2615, 0.2615], ["Bi", "1a", 0, 0, 0], ["As", "3c", 0, 0.5, 0.5]], "relaxed_in": "r²SCAN+rVV10", "starting_structure": "a calculated one from the Materials Project"}, "ground_state": {"method": "r²SCAN+rVV10", "program": "dft", "energy_above_hull_meV_per_atom": 57, "magnetic_order": "none"}, "notes_on_the_results": {"notes": ["Among the atoms of As, Vzz lies along 3 different directions.", "By Löwdin's projections, As's p orbital along the axis of Vzz holds 1.18 electrons, and the two across it 1.21 each on average. These counts move charge from anions to cations, so they compare only between sites with like neighbours, and to about 0.03 electron. In our tests an imbalance of under 0.2 electron followed the gradient poorly.", "At Ga, a coarser mesh of k-points may change the gradient by up to a quarter, or by 0.04 × 10²¹ V/m² where it is small.", "The remaining notes are on the crystal's structure and ground state.", "The ground state's bands, in r²SCAN+rVV10, touch or overlap only slightly, and that functional can close a real gap."]}, "run_times": {"this_property": ["r²SCAN+rVV10 single point with electric field gradients (8 atoms, 2,048 k-points): 9 s on 16 vCPUs (AMD EPYC).", "r²SCAN+rVV10 single point with electric field gradients (8 atoms, 11×11×11 k-mesh): 20 s on 4 vCPUs (AMD EPYC).", "r²SCAN+rVV10 single point (8 atoms, 500 k-points): 18 s on 4 vCPUs (AMD EPYC).", "Together these used 4.9 vCPU-minutes."]}}